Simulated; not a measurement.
{"formula": "CuPdO3", "space_group": "Cmmm", "property": "magnetic ground state among collinear orders", "method": {"name": "r²SCAN+U (U = 3 eV on Cu)", "program": "dft", "known_error": "It can choose the wrong order, or give one to a crystal that really has none, and on three antiferromagnets of divalent Cu in our tests, r²SCAN with a U made the strongest coupling 1.3 to 1.9 times the measured one. Its competing phases and elements may have used any of our builds. Put on one zero, their energies agreed within 0.13 meV per atom in nine of ten, but about one magnetic run in fifty ended in another state."}, "notes": ["The moments are spins alone, and a site's is that within a sphere whose radius is about 0.4 of its atom's shortest bond.", "A label such as Cu1 counts that element's sites, in the structure's order.", "In our tests on ten oxides and oxychlorides of divalent Cu, the gap in r²SCAN with a U missed measured ones by 0.4 eV on average, and was from 1.0 too narrow to 0.4 too wide.", "Where Cu is beyond divalent, the gap and the moments can be false: r²SCAN with a U gave both to LaCuO₃, whose films are paramagnetic metals (Wang et al., arXiv:2504.07369, 2025)."], "caution": "Some of these results are doubtful; see the notes after them.", "values": {"magnetic_order": "antiferromagnetic", "kind_of_order_is_decided_in_this_method": true, "net_moment_μB_per_formula_unit": 0.0, "site_moments_μB": {"Cu1": [0.7, -0.7], "Cu2": [0.56, -0.56], "O2": [0.08, -0.08]}, "list_of_orders": [{"order": "the ground state's order (spins opposed in all of the Cu1–Cu1 pairs at 3.05 Å, none of the Cu1–Cu2 pairs at 3.53 Å and all at 4.91 Å)", "energy_meV_per_magnetic_atom": -18.8}, {"order": "spins opposed in all of the Cu1–Cu1 pairs at 3.05 Å, all of the Cu1–Cu2 pairs at 3.53 Å and none at 4.91 Å", "energy_meV_per_magnetic_atom": -10.3}, {"order": "spins opposed in all of the Cu1–Cu1 pairs at 3.05 Å, none of the Cu1–Cu2 pairs at 3.53 Å and none at 4.91 Å", "energy_meV_per_magnetic_atom": -9.6}, {"order": "parallel spins", "energy_meV_per_magnetic_atom": 0}]}, "structure": {"cell": {"a": 7.06, "b": 9.819, "c": 3.058}, "sites": [["Cu", "2a", 0, 0, 0], ["Cu", "2b", 0.5, 0, 0], ["Pd", "4f", 0.25, 0.25, 0.5], ["O", "4j", 0, 0.143, 0.5], ["O", "8p", 0.1962, 0.3723, 0]], "relaxed_in": "r²SCAN+U (U = 3 eV on Cu)", "starting_structure": "a calculated one from the Alexandria database"}, "ground_state": {"method": "r²SCAN+U", "program": "dft", "energy_above_hull_meV_per_atom": 0}, "notes_on_the_results": {"notes": ["By their coarse meshes of k-points, the list's energies can be several meV off.", "Spins are opposed in all of the Cu1–Cu1 pairs at 3.06 Å and in all of the Cu2–Cu2 pairs at 3.06 Å.", "This is the lowest state found from 14 collinear starts. The list's distances and energies, per Cu, are from rougher runs with fewer k-points, on the structure relaxed from parallel spins. With the two compared states relaxed and with the full k-points, this state lies 19.1 meV per Cu below parallel spins. The list leaves out further states, from −6.3 up.", "The electrons with a U may settle in several states, and this is the lowest that a search found in this cell."]}}